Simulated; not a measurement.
{"property": "hyperfine couplings of a paramagnetic defect, as ESR and ENDOR would see them", "host": "bixbyite Y₂O₃", "formula": "Y2O3", "defect": "Co on a site of Y", "symbol": "Co_Y", "charge": 2, "spin_S": "3", "lies_on": "site 2 of Y's 2 kinds (6 O at a mean 2.28 Å in the crystal)", "method": "Every coupling is calculated by DFT, and not measured, in the plane-wave PAW program VASP 6.6.1 (a patched build), with the tensors as in Szász, Hornos, Marsman and Gali (Phys. Rev. B 88, 075202). Each is under its method's name: the screened hybrid HSE06; DD-PBE0, an unscreened hybrid with a share of 1/ε∞ = 0.267 of exact exchange (with ε∞ from r²SCAN in our DFT code); the meta-GGA r²SCAN; or the GGA PBEsol. With less exact exchange a trapped carrier tends to spread further. The cell has 160 sites, on r²SCAN's lattice from our DFT code, with the Γ point alone, a cutoff of 400 eV and the PAW files Co_pv, O and Y_sv. The starting structure and the spin came from an earlier search over sites, shapes and spins, in r²SCAN and HSE06 in our DFT code. HSE06 relaxed it at that spin, aiming at forces under 0.05 eV/Å. Each method was then made self-consistent at that one structure and spin, from HSE06's orbitals. The contact term includes VASP's perturbative term for the core's polarisation at Co and O, which VASP finds with a GGA's potential in every method. It leaves out the frozen core's polarisation at Y. No zero-field splitting is given, since this method can't give one for spins on heavier atoms or on separate anions. The calculation is scalar-relativistic, with no spin–orbit coupling, and so has no g shift and no orbital term. It has no vibrations either. Nuclear spins, moments and abundances are from EasySpin's table, after Stone (IAEA INDC(NDS)-0658 and 0650).", "lab_check": "For transition-metal guests' own nuclei, the method missed its check against 28 measured couplings: HSE06's median error in a coupling's size was 39%, with 8 within 30%. DD-PBE0's was 39%, r²SCAN's 51% and PBEsol's 48%. Even the 16 d³ and d⁵ ions of V to Fe, which have little orbital moment, were all too small in size in HSE06, by 30 to 57%. The 5 d⁷ and d⁸ ions of Co, Ni and Cu, whose orbital term is left out, were all too large, by 15 to 216%. For nuclei other than transition-metal guests' own, the method passed its check against 73 measured couplings of 45 centres: HSE06's median error in a coupling's size was 7%, with 65 within 30%. DD-PBE0's was 7%, r²SCAN's 10% and PBEsol's 19%. HSE06's median error in 16 measured quadrupole couplings' sizes was 8%, and 58 of 71 centres had the point group of their source's model. Signs weren't checked, and many of the measured values were read from abstracts or from others' tables. Another 8 measured centres have no finished calculation.", "known_error": "In tests in HSE06 on a few centres, the largest coupling of the atom with the most spin changed by up to 7% in a cell twice as large (5 centres, in SiC, AlN, Si₃N₄ and HfO₂), by up to 3% with a higher cutoff and finer grids (9 centres), and by under 1% when relaxed further (10). In the first two of those tests, weaker couplings changed by up to 11% and 6%. All of those were at the Γ point. For five more centres in smaller cells of InGaZnO₄, In₂O₃ and ZnO, three of them at a mean-value point, the higher cutoff and finer grids changed none by over 4%. In narrower gaps the spin reaches further, and the errors are larger: for Se⁺ in Si, in PBEsol, 512 sites on a mesh changed the nearest Si's coupling by about 20%, and a weaker one by over a factor of two. Each PAW file was tested on a few small radicals or free ions, against all-electron X2C in PySCF in the same functional, with the coupling's operator by our own code. Each isotope below has VASP's error in a for the worst test with s-like spin, and for the worst with pure p or d spin, whose a comes from polarisation alone, where there was such a test. Those errors are percentages of the all-electron HSE06 value, and a positive one lies on the side away from zero. With p or d spin, much of r²SCAN's and PBEsol's difference from HSE06 in a is this error in the core's treatment, so b and the atoms' spins compare the functionals more fairly. The field gradients weren't tested in that way. Quadrupole couplings of B, Zn, Ga, Ge and In may be somewhat off. Searching 47 defects again, with three times the random moves, found a state that was over 0.1 eV lower at 5 of their 154 stable charges (3%), all in oxides.", "definitions": "Couplings are for H = S·A·I, with the state's whole spin S, and include the sign of the isotope's magnetic moment. The isotropic part a is the contact term. The axial part b is half of the dipolar principal value of largest size, so an axial tensor has a + 2b along its axis and a − b across it. At g = 2, 28.0 MHz splits a line by 1 mT. Vzz is the electric field gradient's principal value of largest size, and η is |Vxx − Vyy|/|Vzz|. In the methods other than HSE06, b and Vzz are from the principal values whose axes lie nearest to HSE06's. An atom's spin is the net spin, in electrons, of all the space that is nearer to it than to any other atom, so a vacancy's is shared among its neighbours. The parts by angular momentum are those within its PAW sphere, which misses much of a diffuse orbital and can take in some of a neighbour's. Places are in Å from the defect's middle. They and the axes are in the Cartesian frame of the primitive cell below. A small v is a vacancy.", "notes": ["The search met a lower state, at this charge or another, in which the host had rearranged further or another defect had formed. That state wasn't taken as a start.", "Another state, with Sz = 2, was relaxed too, and in HSE06 lies 0.09 eV above this one. That one has opposed spins, and so is a mixture of spin states, whose own energies usually lie further apart.", "Spin lies in the d shell of Co. Except in high-spin d⁵ and octahedral d³, the missing orbital term can change its couplings by up to a factor of three, or even their sign."], "structure_in_HSE06": {"in_words": "One Co lies on a 6-fold site of Y, with 4 O at 1.83 to 1.85 Å.", "atoms_as_element_x_y_z_spin": ["Co 0.00 0.00 0.00 3.31", "O 1.02 1.21 0.92 0.38", "O 1.11 -0.86 -1.18 0.50", "O -1.05 1.15 -1.00 0.39", "O -1.27 -0.87 1.02 0.42", "O 1.44 -1.64 1.62 0.03", "O -1.43 -1.70 -1.78 0.82"]}, "spin_on_all_atoms_by_element": {"HSE06": {"Co": 3.31, "O": 2.69, "Y": 0.01}, "DD-PBE0": {"Co": 3.33, "O": 2.67, "Y": 0.01}, "r²SCAN": {"Co": 3.2, "O": 2.78, "Y": 0.01}, "PBEsol": {"Co": 3.08, "O": 2.87, "Y": 0.05}}, "isotopes": {"⁵⁹Co": {"I": "7/2", "γ/2π_MHz/T": 10.077, "Q_barn": 0.42, "natural_abundance_percent": 100.0, "tests_on_radicals": {"with pure d spin": {"all_electron_a_in_HSE06_MHz": -307, "VASP's_error_percent": {"HSE06": 6, "r²SCAN": 34, "PBEsol": 7}}}}, "¹⁷O": {"I": "5/2", "γ/2π_MHz/T": -5.774, "Q_barn": -0.0256, "natural_abundance_percent": 0.038, "tests_on_radicals": {"with s-like spin": {"all_electron_a_in_HSE06_MHz": -275, "VASP's_error_percent": {"HSE06": 3, "r²SCAN": 15, "PBEsol": 6}}, "with pure p spin": {"all_electron_a_in_HSE06_MHz": -58.8, "VASP's_error_percent": {"HSE06": 5, "r²SCAN": 69, "PBEsol": 19}}, "VASP's_error_in_b_in_HSE06_percent": 2}}, "⁸⁹Y": {"I": "1/2", "γ/2π_MHz/T": -2.095, "natural_abundance_percent": 100.0, "tests_on_radicals": {"with pure d spin": "none", "with s-like spin": {"all_electron_a_in_HSE06_MHz": -782, "VASP's_error_percent": {"HSE06": 3, "r²SCAN": 4, "PBEsol": 3}}, "VASP's_error_in_b_in_HSE06_percent": 8}}}, "about_the_shells": "No symmetry was imposed on the runs. The approximate point group has those of the crystal's operations that keep the nearby atoms within 0.07 Å (0.2 Å in a flexible network, if its bonds match), and the main spins and their couplings within 15%, in HSE06 or on a mesh if one was run. Spins and tensors are averaged over it, since the supercell and its k-point often have less symmetry than the defect. Where they split like nuclei by more than that, the group found is too low. A shell is the nuclei of one element that lie about as far from the defect's middle and whose principal values match within about 5% of the largest, by symmetry or by chance. Its values are their mean, and its place, neighbours and axis are those of one of them. Only the defect's own atoms, those with the most spin and the most strongly coupled are given, and none that lies nearly as close to the defect's image in the next cell. The values are for one frozen structure, whose spin can be gathered on fewer atoms than ESR finds. A real centre that hops or tunnels between like distortions shows their average, and one on another of the host's sites may differ.", "approximate_point_group": "C1", "shells": [{"nucleus": "⁵⁹Co", "count": 1, "role": "the defect's own and the one with the most spin in HSE06", "place_Å": "0.00 0.00 0.00", "neighbours": "4 O at 1.83 to 1.85 Å", "spin_on_each_atom": {"HSE06": 3.306, "DD-PBE0": 3.326, "r²SCAN": 3.203, "PBEsol": 3.08}, "spin_in_its_sphere_in_HSE06": {"s": -0.014, "p": 0.06, "d": 3.228}, "isotropic_a_MHz": {"HSE06": -140, "DD-PBE0": -143, "r²SCAN": -112, "PBEsol": -93.1}, "core's_part_of_a_in_HSE06_MHz": -139, "axial_b_MHz": {"HSE06": 1.16, "DD-PBE0": 1.26, "r²SCAN": 0.69, "PBEsol": -0.18}, "principal_values_in_HSE06_MHz": [-141, -140, -137], "axis_of_b_in_HSE06": "0.66 -0.52 0.54", "quadrupole_coupling_eQVzz/h_MHz": {"HSE06": 38.1, "DD-PBE0": 39.3, "r²SCAN": 31.3, "PBEsol": 25.2}, "η_in_HSE06": 0.98}, {"nucleus": "¹⁷O", "count": 1, "place_Å": "-1.43 -1.70 -1.78", "from_the_nearest_atom_with_the_most_spin_Å": 2.85, "neighbours": "3 Y at 2.25 to 2.35 Å", "spin_on_each_atom": {"HSE06": 0.816, "DD-PBE0": 0.828, "r²SCAN": 0.733, "PBEsol": 0.594}, "spin_in_its_sphere_in_HSE06": {"s": 0.011, "p": 0.657}, "isotropic_a_MHz": {"HSE06": -6.63, "DD-PBE0": -6.8, "r²SCAN": -13.9, "PBEsol": -3.53}, "core's_part_of_a_in_HSE06_MHz": 17.3, "axial_b_MHz": {"HSE06": -20.5, "DD-PBE0": -20.7, "r²SCAN": -18.6, "PBEsol": -14.6}, "principal_values_in_HSE06_MHz": [-47.6, 13.9, 13.8], "axis_of_b_in_HSE06": "0.57 0.55 0.61", "quadrupole_coupling_eQVzz/h_MHz": {"HSE06": -14.6, "DD-PBE0": -14.9, "r²SCAN": -12.9, "PBEsol": -9.71}, "η_in_HSE06": 0.06}, {"nucleus": "¹⁷O", "count": 1, "place_Å": "-1.05 1.15 -1.00", "from_the_nearest_atom_with_the_most_spin_Å": 1.85, "neighbours": "1 Co at 1.85 Å and 3 Y at 2.41 to 2.48 Å", "spin_on_each_atom": {"HSE06": 0.388, "DD-PBE0": 0.385, "r²SCAN": 0.4, "PBEsol": 0.412}, "spin_in_its_sphere_in_HSE06": {"s": 0.012, "p": 0.326}, "isotropic_a_MHz": {"HSE06": -13.3, "DD-PBE0": -13.5, "r²SCAN": -15.9, "PBEsol": -10.8}, "core's_part_of_a_in_HSE06_MHz": 9.09, "axial_b_MHz": {"HSE06": -3.14, "DD-PBE0": -3.25, "r²SCAN": -2.58, "PBEsol": -1.96}, "principal_values_in_HSE06_MHz": [-19.6, -11.5, -8.89], "axis_of_b_in_HSE06": "-0.59 0.63 -0.50", "quadrupole_coupling_eQVzz/h_MHz": {"HSE06": -3.14, "DD-PBE0": -3.22, "r²SCAN": -2.5, "PBEsol": -2.26}, "η_in_HSE06": 0.17}, {"nucleus": "¹⁷O", "count": 1, "place_Å": "1.02 1.21 0.92", "from_the_nearest_atom_with_the_most_spin_Å": 1.83, "neighbours": "1 Co at 1.83 Å and 3 Y at 2.40 to 2.46 Å", "spin_on_each_atom": {"HSE06": 0.376, "DD-PBE0": 0.373, "r²SCAN": 0.385, "PBEsol": 0.392}, "spin_in_its_sphere_in_HSE06": {"s": 0.011, "p": 0.315}, "isotropic_a_MHz": {"HSE06": -12.3, "DD-PBE0": -12.4, "r²SCAN": -14.9, "PBEsol": -9.75}, "core's_part_of_a_in_HSE06_MHz": 8.8, "axial_b_MHz": {"HSE06": -3.19, "DD-PBE0": -3.3, "r²SCAN": -2.67, "PBEsol": -2.05}, "principal_values_in_HSE06_MHz": [-18.7, -9.61, -8.63], "axis_of_b_in_HSE06": "0.60 0.61 0.52", "quadrupole_coupling_eQVzz/h_MHz": {"HSE06": -3.18, "DD-PBE0": -3.26, "r²SCAN": -2.57, "PBEsol": -2.31}, "η_in_HSE06": 0.19}, {"nucleus": "¹⁷O", "count": 1, "place_Å": "1.11 -0.86 -1.18", "from_the_nearest_atom_with_the_most_spin_Å": 1.84, "neighbours": "1 Co at 1.84 Å and 3 Y at 2.45 to 2.64 Å", "spin_on_each_atom": {"HSE06": 0.496, "DD-PBE0": 0.489, "r²SCAN": 0.519, "PBEsol": 0.546}, "spin_in_its_sphere_in_HSE06": {"s": 0.013, "p": 0.414}, "isotropic_a_MHz": {"HSE06": -14.1, "DD-PBE0": -14.3, "r²SCAN": -17.8, "PBEsol": -10.7}, "core's_part_of_a_in_HSE06_MHz": 11.6, "axial_b_MHz": {"HSE06": 2.45, "DD-PBE0": 2.46, "r²SCAN": 2.27, "PBEsol": 2.12}, "principal_values_in_HSE06_MHz": [-18.4, -14.8, -9.23], "axis_of_b_in_HSE06": "-0.09 0.82 -0.57", "quadrupole_coupling_eQVzz/h_MHz": {"HSE06": -2.88, "DD-PBE0": -2.97, "r²SCAN": -2.38, "PBEsol": -2.04}, "η_in_HSE06": 0.68}, {"nucleus": "¹⁷O", "count": 1, "place_Å": "-1.27 -0.87 1.02", "from_the_nearest_atom_with_the_most_spin_Å": 1.85, "neighbours": "1 Co at 1.85 Å and 3 Y at 2.47 to 2.59 Å", "spin_on_each_atom": {"HSE06": 0.425, "DD-PBE0": 0.419, "r²SCAN": 0.447, "PBEsol": 0.472}, "spin_in_its_sphere_in_HSE06": {"s": 0.012, "p": 0.353}, "isotropic_a_MHz": {"HSE06": -12.4, "DD-PBE0": -12.5, "r²SCAN": -15.6, "PBEsol": -9.46}, "core's_part_of_a_in_HSE06_MHz": 9.87, "axial_b_MHz": {"HSE06": -2.1, "DD-PBE0": -2.19, "r²SCAN": -1.57, "PBEsol": -1.18}, "principal_values_in_HSE06_MHz": [-16.6, -11.7, -8.88], "axis_of_b_in_HSE06": "-0.58 -0.32 0.74", "quadrupole_coupling_eQVzz/h_MHz": {"HSE06": -3.25, "DD-PBE0": -3.34, "r²SCAN": -2.68, "PBEsol": -2.28}, "η_in_HSE06": 0.58}, {"nucleus": "¹⁷O", "count": 1, "place_Å": "-1.25 -3.60 -3.81", "from_the_nearest_atom_with_the_most_spin_Å": 5.39, "neighbours": "4 Y at 2.20 to 2.37 Å", "spin_on_each_atom": {"HSE06": 0.059, "DD-PBE0": 0.056, "r²SCAN": 0.083, "PBEsol": 0.101}, "spin_in_its_sphere_in_HSE06": {"s": 0.002, "p": 0.055}, "isotropic_a_MHz": {"HSE06": -1.98, "DD-PBE0": -1.96, "r²SCAN": -2.64, "PBEsol": -1.45}, "core's_part_of_a_in_HSE06_MHz": 1.49, "axial_b_MHz": {"HSE06": -1.73, "DD-PBE0": -1.64, "r²SCAN": -2.28, "PBEsol": -2.53}, "principal_values_in_HSE06_MHz": [-5.43, -0.33, -0.17], "axis_of_b_in_HSE06": "-0.23 0.66 0.72", "quadrupole_coupling_eQVzz/h_MHz": {"HSE06": 0.94, "DD-PBE0": 0.93, "r²SCAN": 1.17, "PBEsol": 1.17}, "η_in_HSE06": 0.69}, {"nucleus": "⁸⁹Y", "count": 1, "place_Å": "0.39 -2.63 -2.73", "from_the_nearest_atom_with_the_most_spin_Å": 3.81, "neighbours": "6 O at 2.20 to 2.45 Å", "spin_on_each_atom": {"HSE06": -0.008, "DD-PBE0": -0.008, "r²SCAN": -0.008, "PBEsol": -0.003}, "spin_in_its_sphere_in_HSE06": {"s": -0.002, "p": -0.003, "d": -0.012, "f": 0.001}, "isotropic_a_MHz": {"HSE06": 1.13, "DD-PBE0": 1.14, "r²SCAN": 1.06, "PBEsol": 0.77}, "axial_b_MHz": {"HSE06": -0.19, "DD-PBE0": -0.19, "r²SCAN": -0.22, "PBEsol": -0.25}, "principal_values_in_HSE06_MHz": [1.34, 1.3, 0.75], "axis_of_b_in_HSE06": "0.40 0.68 0.61"}], "agreement_between_methods": {"about": "Each is against HSE06. The overlap is 1 − Σ|s − s′|/Σ(|s| + |s′|) over all atoms, and is 1 where their spins are the same. The counts and the mean are over the shells above that have a principal value of 5 MHz or more in HSE06, and the mean is of the changes' sizes, in the principal value whose axis lies nearest to that of HSE06's largest. DD-PBE0 has nearly HSE06's share of exact exchange in this host, so their agreement is little test.", "DD-PBE0": {"overlap_of_the_atoms'_spins": 0.99, "shells_with_the_same_sign_of_a": "7 of 7", "same_strongest_shell": true, "mean_change_in_the_largest_principal_value_percent": 2}, "r²SCAN": {"overlap_of_the_atoms'_spins": 0.97, "shells_with_the_same_sign_of_a": "7 of 7", "same_strongest_shell": true, "mean_change_in_the_largest_principal_value_percent": 15}, "PBEsol": {"overlap_of_the_atoms'_spins": 0.93, "shells_with_the_same_sign_of_a": "7 of 7", "same_strongest_shell": true, "mean_change_in_the_largest_principal_value_percent": 26}}, "host_crystal": {"space_group": "Ia-3", "primitive_cell_Å": ["5.3045 5.3045 5.3045", "5.3045 -5.3045 -5.3045", "-5.3045 5.3045 -5.3045"], "supercell_matrix": [[-1, 1, 0], [0, -1, 1], [1, 2, 1]], "nearest_image_Å": 15}, "run_times": ["a rough start in PBEsol or PBEsol+U, an HSE06 relaxation, and the couplings in HSE06 and then in the three other methods, in VASP (160 atoms): 10,000 s on 32 vCPUs (Intel Xeon).", "a rough start in PBEsol or PBEsol+U and an HSE06 relaxation of the other state, in VASP (160 atoms): 8,450 s on 32 vCPUs (AMD EPYC)."]}